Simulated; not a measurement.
{"formula": "AuAs3Te4", "space_group": "I4/mmm", "property": "electric field gradients and quadrupole couplings", "method": {"name": "r²SCAN+rVV10", "program": "dft", "known_error": "These runs use's own PAW data, which differ from the ground state's."}, "notes": ["The gradients are for atoms at rest. Vzz is the tensor's principal value of largest size. A coupling is the size of eQVzz/h, for the isotope's tabulated quadrupole moment Q (Stone, IAEA, INDC(NDS)-0833, 2021). A site's number counts its element's sites in the structure's order.", "Spin–orbit coupling is left out, which can move the gradients at and beside Au and Te. In our tests it moved some heavy elements' by next to nothing, and Bi's in Bi₂Se₃ by over half."], "caution": "Some of these results are doubtful; see the notes after them.", "structure": {"cell": {"a": 5.827, "c": 11.642}, "sites": [["Au", "2a", 0, 0, 0], ["As", "2b", 0, 0, 0.5], ["As", "4d", 0, 0.5, 0.25], ["Te", "4c", 0, 0.5, 0], ["Te", "4e", 0, 0, 0.2479]], "relaxed_in": "r²SCAN+rVV10", "starting_structure": "a calculated one from the Alexandria database"}, "values": {"sites": {"Au": {"Vzz_1e21_V_per_m2": 0.86, "asymmetry": 0.0, "Vzz_axis": "along c (towards a neighbouring Te)", "isotope": "197Au", "quadrupole_coupling_size_MHz": 11.3, "highest_NQR_line_MHz": 5.67}, "As1": {"Vzz_1e21_V_per_m2": 4.58, "asymmetry": 0.0, "isotope": "75As", "quadrupole_coupling_size_MHz": 34.5, "highest_NQR_line_MHz": 17.2}, "As2": {"Vzz_1e21_V_per_m2": null}, "Te1": {"Vzz_1e21_V_per_m2": -11.6, "asymmetry": 0.22}, "Te2": {"Vzz_1e21_V_per_m2": -7.32, "asymmetry": 0.0}}}, "ground_state": {"method": "r²SCAN+rVV10", "program": "dft", "energy_above_hull_meV_per_atom": 99, "magnetic_order": "none"}, "notes_on_the_results": {"notes": ["In 10²¹ V/m², Vzz comes out as +0.62 (asymmetry 0.00) at As2. That isn't given as a value, since it changes much with the k-points.", "At Au, a coarser mesh of k-points changes the gradient by 8%.", "By Löwdin's projections in the DFT code, Au's d orbitals hold 9.69 electrons, and dxy + dx²−y² − (dxz + dyz)/2 − dz² is 0.00, with z along the axis of Vzz. These counts move charge from anions to cations, so they compare only between sites with like neighbours, and to about 0.03 electron. A positive imbalance makes Vzz more positive, but uneven p orbitals, which aren't counted, often outweigh it.", "The gradient at Au is less sure than the known error says. Those of linear gold(I) were 11 to 38% too small, and those of square-planar gold(III) up to 1.9 mm/s off, most of all where the measured one is near zero.", "At As1, Te1 and Te2, a coarser mesh of k-points may change the gradient by up to a quarter, or by 0.04 × 10²¹ V/m² where it is small."]}, "run_times": {"this_property": ["r²SCAN+rVV10 single point with electric field gradients (8 atoms, 2,025 k-points): 2.1 min on 4 vCPUs (Intel Xeon).", "r²SCAN+rVV10 single point with electric field gradients on a coarser k-mesh as a check (8 atoms, 972 k-points): 68 s on 4 vCPUs (Intel Xeon).", "r²SCAN+rVV10 single point (8 atoms, 432 k-points): 26 s on 4 vCPUs (AMD EPYC).", "Together these used 15 vCPU-minutes."]}}